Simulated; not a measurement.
{"material": "amorphous Hf₀.₉Si₀.₁O₁.₄₅N₀.₃₆ on Si", "family": "amorphous insulators on silicon, germanium and other cubic channels", "design": {"channel": "Si", "host": "Hf", "guest": "Si", "share": 0.1, "nitrogen": 0.2}, "what": "one cell of amorphous Hf₀.₉Si₀.₁O₁.₄₅N₀.₃₆", "formula": "Hf34N14O55Si4", "method": "Quenched from the melt with the learned potential PET-MAD, which also gave the vibrations, and relaxed with its cell in r²SCAN (our DFT code). The gap with vibrations is from one snapshot, so its difference from the gap at rest is noisy. A gap is at Γ. It passes over one filled level for every 20 anions, and up to as many empty ones that are spread over fewer than ten atoms. The optical permittivity is from r²SCAN in VASP.", "check_against_measurements": {"summary": "This method failed its check, against internal photoemission from one group on 12 channels and photoemission from seven groups on silicon. Between channels, a change in the insulator's conduction edge over the channel's valence edge was 0.68 eV off (root mean square), where 0.5 was allowed and predicting no change gives 0.70. A change of insulator was 0.69 eV off for electrons, against 0.64, and 0.87 for holes, against 0.92. Without silica, both were about twice as far off as predicting no change. Against internal photoemission, the conduction edges of insulators other than silica lay 0.5 eV too low on silicon, on average, and 0.5 eV too high on germanium. Barriers for holes were 0.7 eV too high on average, and Al₂O₃'s and HfO₂'s on silicon 0.9 to 2.3 eV too high. Nine of the alloy channels weren't compared, SiGe among them. The channel's gap, which the barrier for electrons subtracts, is unchecked, as are the density, the permittivity and the bonds.", "properties": {}}, "caveats": ["By our own rule, a cell is partly crystallised if its cations' strongest Bragg peak is over half a perfect crystal's. Glassy ones have 0.15 to 0.4 of it, and some lie between.", "The hybrid's gaps of these glasses can miss those of real films by about 2 eV either way. Silica's is 9.9 eV against a measured 8.9 (Afanas'ev and Stesmans, 2000)."], "quench_ps": 14.4, "partly_crystallised": false, "density_g_cm3": 8.694, "optical_permittivity_zz": 4.514, "gap_ev": {"r2scan": 3.566, "hse06": 4.465, "dielectric_dependent_pbe0": 4.983, "dielectric_dependent_pbe0_with_vibrations": 4.859}, "cations": {"Hf": {"anions_around": 6.176, "median_bond_angstrom": 2.118}, "Si": {"anions_around": 4.0, "median_bond_angstrom": 1.672}}, "largest_force_left_ev_angstrom": 0.032, "structure_from_learned_potential": {"lattice_angstrom": [[11.153, 0.0, 0.0], [0.0, 11.153, 0.0], [0.0, 0.0, 11.153]], "sites_fractional": [["O", 0.0176, 0.9137, 0.8535], ["O", 0.0834, 0.1453, 0.966], ["O", 0.9107, 0.5894, 0.6811], ["O", 0.8235, 0.7165, 0.085], ["N", 0.7276, 0.5459, 0.2555], ["O", 0.9052, 0.2681, 0.4445], ["Hf", 0.2767, 0.4197, 0.4016], ["Hf", 0.4127, 0.7034, 0.23], ["Hf", 0.5696, 0.0394, 0.5693], ["Hf", 0.954, 0.496, 0.8314], ["Hf", 0.8971, 0.738, 0.5694], ["Hf", 0.0884, 0.6588, 0.3376], ["Hf", 0.5668, 0.4487, 0.3045], ["N", 0.3016, 0.736, 0.8145], ["O", 0.3624, 0.661, 0.0457], ["O", 0.9383, 0.0454, 0.4183], ["Hf", 0.4366, 0.1415, 0.2563], ["O", 0.5675, 0.2848, 0.2378], ["O", 0.4645, 0.425, 0.4548], ["Hf", 0.7509, 0.2323, 0.8172], ["O", 0.5828, 0.4527, 0.0367], ["O", 0.0176, 0.8371, 0.1329], ["Si", 0.9676, 0.7109, 0.0695], ["Hf", 0.0909, 0.9479, 0.5102], ["O", 0.4442, 0.0639, 0.4204], ["O", 0.7483, 0.2778, 0.6379], ["N", 0.2687, 0.8899, 0.492], ["O", 0.9305, 0.3607, 0.2224], ["N", 0.9533, 0.5666, 0.445], ["Si", 0.3441, 0.7793, 0.9546], ["Hf", 0.0384, 0.1887, 0.335], ["Hf", 0.6022, 0.9072, 0.0702], ["O", 0.4629, 0.8608, 0.9713], ["Hf", 0.22, 0.9093, 0.1808], ["O", 0.1811, 0.489, 0.2619], ["N", 0.5047, 0.8676, 0.516], ["N", 0.9919, 0.8102, 0.4028], ["O", 0.6952, 0.091, 0.4625], ["Hf", 0.0738, 0.5315, 0.5866], ["O", 0.4973, 0.2086, 0.6126], ["O", 0.7632, 0.2675, 0.0207], ["N", 0.5744, 0.2505, 0.856], ["Si", 0.3957, 0.9189, 0.4148], ["Hf", 0.8439, 0.131, 0.5516], ["O", 0.2451, 0.193, 0.7128], ["O", 0.1066, 0.2513, 0.1683], ["O", 0.7826, 0.4151, 0.8327], ["O", 0.2169, 0.4028, 0.0219], ["Hf", 0.3145, 0.5534, 0.7288], ["O", 0.5677, 0.7804, 0.725], ["O", 0.2272, 0.7354, 0.2409], ["Hf", 0.6969, 0.7226, 0.3109], ["O", 0.3862, 0.6661, 0.6061], ["O", 0.5911, 0.513, 0.659], ["Hf", 0.5586, 0.6927, 0.5635], ["N", 0.9985, 0.1254, 0.6887], ["O", 0.3026, 0.1097, 0.9069], ["O", 0.8553, 0.1055, 0.9035], ["O", 0.3286, 0.2728, 0.3126], ["N", 0.398, 0.8896, 0.2648], ["O", 0.7023, 0.8886, 0.911], ["Hf", 0.9268, 0.9317, 0.2695], ["N", 0.562, 0.0752, 0.1153], ["O", 0.1376, 0.5632, 0.7689], ["O", 0.0057, 0.6082, 0.1723], ["O", 0.9173, 0.9215, 0.6091], ["O", 0.7294, 0.7187, 0.4927], ["Hf", 0.3829, 0.4697, 0.0334], ["Hf", 0.5956, 0.3548, 0.5727], ["Hf", 0.0721, 0.4383, 0.1307], ["Hf", 0.9301, 0.2073, 0.0501], ["N", 0.6622, 0.6391, 0.8931], ["O", 0.9175, 0.1055, 0.1959], ["Hf", 0.2399, 0.2102, 0.0462], ["Hf", 0.4164, 0.1676, 0.7804], ["O", 0.7537, 0.883, 0.2488], ["Hf", 0.1119, 0.7566, 0.81], ["O", 0.0166, 0.3847, 0.6901], ["Hf", 0.8559, 0.4369, 0.3643], ["O", 0.7229, 0.0602, 0.6984], ["O", 0.2474, 0.4245, 0.6069], ["O", 0.6929, 0.3924, 0.4317], ["Hf", 0.118, 0.2561, 0.6083], ["O", 0.1101, 0.0006, 0.2877], ["O", 0.0759, 0.7345, 0.6303], ["Hf", 0.6857, 0.6069, 0.074], ["O", 0.2956, 0.0804, 0.1565], ["N", 0.4155, 0.4743, 0.8525], ["O", 0.2292, 0.8566, 0.0047], ["O", 0.1988, 0.5923, 0.4615], ["O", 0.1912, 0.9271, 0.7074], ["O", 0.5307, 0.6587, 0.3759], ["O", 0.4081, 0.2858, 0.0594], ["Hf", 0.5914, 0.2427, 0.0538], ["O", 0.9797, 0.3804, 0.9778], ["O", 0.4184, 0.5135, 0.2198], ["O", 0.116, 0.3445, 0.4415], ["Hf", 0.1279, 0.065, 0.8088], ["Hf", 0.6027, 0.476, 0.8426], ["Hf", 0.3528, 0.8512, 0.6578], ["N", 0.0064, 0.6581, 0.9335], ["N", 0.5829, 0.7329, 0.1535], ["O", 0.4451, 0.005, 0.7172], ["Si", 0.6768, 0.7699, 0.8214], ["O", 0.7984, 0.788, 0.7394], ["O", 0.1396, 0.1252, 0.4787], ["Hf", 0.858, 0.9611, 0.7841]]}, "structure_after_r2scan": {"lattice_angstrom": [[11.342, -0.084, -0.065], [-0.084, 10.895, -0.132], [-0.065, -0.132, 11.22]], "sites_fractional": [["O", 0.0186, 0.9151, 0.8583], ["O", 0.0891, 0.1409, 0.9766], ["O", 0.9211, 0.5807, 0.6687], ["O", 0.8294, 0.7128, 0.0672], ["N", 0.7205, 0.5536, 0.2532], ["O", 0.8956, 0.2688, 0.4316], ["Hf", 0.2773, 0.414, 0.4019], ["Hf", 0.4126, 0.71, 0.231], ["Hf", 0.567, 0.0401, 0.581], ["Hf", 0.9574, 0.49, 0.8256], ["Hf", 0.8956, 0.7329, 0.5642], ["Hf", 0.0924, 0.6583, 0.3409], ["Hf", 0.5597, 0.4535, 0.3056], ["N", 0.3069, 0.7187, 0.8166], ["O", 0.367, 0.663, 0.0483], ["O", 0.9424, 0.047, 0.4155], ["Hf", 0.4365, 0.1255, 0.2606], ["O", 0.5603, 0.2839, 0.2414], ["O", 0.4636, 0.4269, 0.4549], ["Hf", 0.7504, 0.2332, 0.8186], ["O", 0.581, 0.4568, 0.036], ["O", 0.0221, 0.8373, 0.1281], ["Si", 0.9717, 0.7074, 0.0643], ["Hf", 0.0807, 0.9473, 0.5232], ["O", 0.4393, 0.0714, 0.435], ["O", 0.7514, 0.2842, 0.6381], ["N", 0.2632, 0.8975, 0.5151], ["O", 0.9248, 0.3651, 0.2072], ["N", 0.9495, 0.5654, 0.4367], ["Si", 0.3433, 0.7748, 0.9529], ["Hf", 0.0378, 0.1906, 0.3327], ["Hf", 0.5994, 0.9078, 0.0558], ["O", 0.4563, 0.8663, 0.9657], ["Hf", 0.2138, 0.9087, 0.1767], ["O", 0.1759, 0.4873, 0.2694], ["N", 0.4959, 0.8681, 0.5205], ["N", 0.998, 0.8107, 0.4047], ["O", 0.6836, 0.0966, 0.4639], ["Hf", 0.0636, 0.503, 0.5716], ["O", 0.5007, 0.2147, 0.6226], ["O", 0.7619, 0.2561, 0.0213], ["N", 0.5788, 0.2547, 0.8632], ["Si", 0.3836, 0.9255, 0.4295], ["Hf", 0.8345, 0.1274, 0.5407], ["O", 0.2505, 0.1869, 0.7156], ["O", 0.1056, 0.2576, 0.1716], ["O", 0.7844, 0.4229, 0.8367], ["O", 0.2197, 0.4076, 0.0267], ["Hf", 0.3122, 0.5444, 0.7218], ["O", 0.5803, 0.7883, 0.7173], ["O", 0.228, 0.7349, 0.2442], ["Hf", 0.6903, 0.7295, 0.3168], ["O", 0.3896, 0.6593, 0.6087], ["O", 0.5936, 0.5125, 0.6605], ["Hf", 0.5566, 0.6904, 0.5627], ["N", 0.0182, 0.0917, 0.6744], ["O", 0.3032, 0.1199, 0.9113], ["O", 0.871, 0.1157, 0.8879], ["O", 0.324, 0.2665, 0.3102], ["N", 0.3874, 0.9011, 0.2772], ["O", 0.7025, 0.8977, 0.9063], ["Hf", 0.9338, 0.9307, 0.2672], ["N", 0.5588, 0.0727, 0.1189], ["O", 0.1353, 0.5712, 0.7405], ["O", 0.0054, 0.6111, 0.1732], ["O", 0.8723, 0.9277, 0.5869], ["O", 0.725, 0.7124, 0.4953], ["Hf", 0.3857, 0.4692, 0.0281], ["Hf", 0.6021, 0.3545, 0.5676], ["Hf", 0.0734, 0.4429, 0.1272], ["Hf", 0.932, 0.2073, 0.0487], ["N", 0.6484, 0.6461, 0.8947], ["O", 0.9166, 0.1048, 0.1929], ["Hf", 0.2421, 0.2132, 0.0562], ["Hf", 0.4189, 0.178, 0.7889], ["O", 0.7661, 0.8792, 0.2577], ["Hf", 0.1179, 0.759, 0.8137], ["O", 0.0214, 0.3652, 0.6945], ["Hf", 0.8488, 0.4368, 0.3504], ["O", 0.725, 0.0676, 0.7011], ["O", 0.2522, 0.4068, 0.5992], ["O", 0.6904, 0.399, 0.4262], ["Hf", 0.1287, 0.2398, 0.608], ["O", 0.1091, 0.0092, 0.2733], ["O", 0.0542, 0.7894, 0.644], ["Hf", 0.684, 0.6138, 0.0726], ["O", 0.2993, 0.0747, 0.1516], ["N", 0.4131, 0.4595, 0.8455], ["O", 0.2263, 0.8472, 0.0007], ["O", 0.1891, 0.5919, 0.4745], ["O", 0.2203, 0.9201, 0.7547], ["O", 0.5244, 0.6636, 0.3747], ["O", 0.4106, 0.287, 0.058], ["Hf", 0.5921, 0.244, 0.0598], ["O", 0.9845, 0.3767, 0.972], ["O", 0.413, 0.5157, 0.2197], ["O", 0.1074, 0.3471, 0.4465], ["Hf", 0.1378, 0.0623, 0.8203], ["Hf", 0.5986, 0.4739, 0.8407], ["Hf", 0.3602, 0.8491, 0.6706], ["N", 0.0191, 0.6475, 0.9333], ["N", 0.5822, 0.7445, 0.1552], ["O", 0.4532, 0.0101, 0.7282], ["Si", 0.6835, 0.7726, 0.8189], ["O", 0.809, 0.7799, 0.747], ["O", 0.144, 0.1231, 0.4696], ["Hf", 0.8713, 0.9628, 0.7696]]}, "run_times": ["r²SCAN and HSE06 on the channel's crystal in our DFT code (8 atoms): 26 s on 16 vCPUs (Intel Xeon).", "melt, quench and vibrations of the glass with PET-MAD, 6 runs (107 atoms): 871 to 2,624 s each on 4 vCPUs (AMD EPYC, Intel Xeon).", "r²SCAN relaxation of the glass in our DFT code, 6 runs (107 atoms): 244 to 1,054 s each on 16 vCPUs (AMD EPYC, Intel Xeon).", "levels of the glass in our DFT code, once with HSE06 and twice with dielectric-dependent PBE0, 6 runs (107 atoms): 476 to 722 s each on 16 vCPUs (AMD EPYC, Intel Xeon).", "melt and quench of the insulator on the channel with PET-MAD, 10 runs (218 atoms): 851 to 2,001 s each on 16 vCPUs (AMD EPYC, Intel Xeon).", "r²SCAN relaxation of the stack in our DFT code, 10 runs (218 atoms): 180 to 528 s each on 16 vCPUs (AMD EPYC, Intel Xeon)."]}